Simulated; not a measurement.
{"formula": "V2Rh5Pt5", "space_group": "C2/m", "property": "orbital make-up of the electronic states", "method": {"name": "r²SCAN, with Löwdin's projections of the states", "program": "our DFT code", "known_error": "In our tests on 61 crystals, our DFT code and VASP agreed within 0.05 eV on a centre and 1 point on a share nine times in ten, but another choice of orbitals often changes a share by 10 to 60% of itself, and typically moves a centre by 0.1 eV, or by 0.3 for an early metal's d and 0.7 for a metal's p."}, "notes": ["Our DFT code projects the states on free atoms' orbitals, made orthogonal by Löwdin's method, and our own script averages over energy, so counts and shares are approximate.", "A shell's centre is the mean energy of the middle 80% of its filled states, over all its element's atoms, and its marks are the means around their 10% and 90% points. Its count includes its share of the bonds, so a formally empty shell has one too.", "Energies are from the Fermi level, and states are counted down to −12 eV, or −17 for V 3d. A shell may have gaps between its marks, so its centre is a mean and needn't be a level. Weight in a distant band can pull a mark far out, and the centre too.", "Densities of states are of both spins, and are converged to about 5%, except beside narrow peaks and in dips. Those at the Fermi level are averaged over about 0.1 eV, so beside a steep edge they take in its tail.", "The rest of the states lies in shells that aren't named, such as most elements' outer s, or in no orbital, as between the atoms. Most metals' empty p shells aren't projected on, so their neighbours' counts and shares take in part of that weight.", "These states are calculated without spin–orbit coupling, which would split Pt 5d."], "values": {"filled_shells": {"V 3d": {"electrons_per_atom": 3.7, "centre_eV": -2.52, "lower_mark_eV": -5.7, "upper_mark_eV": -0.5}, "Rh 4d": {"electrons_per_atom": 8.2, "centre_eV": -2.92, "lower_mark_eV": -5.7, "upper_mark_eV": -0.7}, "Pt 5d": {"electrons_per_atom": 8.8, "centre_eV": -4.07, "lower_mark_eV": -6.2, "upper_mark_eV": -1.3}}, "states_at_the_fermi_level_per_eV_per_atom": 0.88, "mean_states_per_eV_per_atom_in_ranges_from_the_fermi_level": {"−1.5 to 0 eV": 1.05, "−0.3 to 0 eV": 0.84, "0 to 0.3 eV": 0.87, "0 to 1.5 eV": 1.19}, "shares_at_the_fermi_level_percent": {"Rh 4d": 49, "Pt 5d": 26, "V 3d": 18, "the rest": 7}, "states_at_the_fermi_level_per_eV_per_atom_of_its_element": {"V 3d": 0.94, "Rh 4d": 1.03, "Pt 5d": 0.56}}, "structure": {"cell": {"a": 11.484, "b": 3.818, "c": 8.62, "beta": 115.89}, "sites": [["V", "4i", 0.0885, 0, 0.7508], ["Rh", "2a", 0, 0, 0], ["Rh", "4i", 0.1653, 0, 0.501], ["Rh", "4i", 0.2606, 0, 0.2555], ["Pt", "2d", 0, 0.5, 0.5], ["Pt", "4i", 0.3334, 0, 0.9986], ["Pt", "4i", 0.4211, 0, 0.7483]], "relaxed_in": "r²SCAN", "starting_structure": "a calculated one from the Alexandria database"}, "ground_state": {"method": "r²SCAN", "program": "our DFT code", "energy_above_hull_meV_per_atom": 10, "magnetic_order": "none"}, "notes_on_the_results": {"notes": ["Within 1.5 eV of the Fermi level the density of states, per eV and atom and averaged over about 0.1 eV, is highest (1.66) at +0.95 eV. It stays above half of that from −0.18 to +1.48 eV. Within 1.5 eV of the Fermi level it is lowest (0.77) at −0.35 eV."]}, "run_times": {"this_property": ["Our DFT code, r²SCAN single point with density of states (12 atoms, 10×10×10 k-mesh, 19×19×19 k-mesh for the density of states): 4.3 min on 16 vCPUs (AMD EPYC)."]}}